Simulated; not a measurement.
{"formula": "CrOF", "space_group": "P2_1/c", "property": "refractive index and optical absorption", "method": {"name": "r²SCAN+U by independent particles, moved to HSE06's gap, without excitons, local fields, phonons or spin–orbit coupling", "program": "dft", "known_error": "We have no test on magnets, and in our tests on 54 other crystals with direct gaps over 1.2 eV, it missed the refractive index measured below the gap by 3% on average."}, "notes": ["In a magnet one shift for all transitions is crude, and those within an ion's own shell, which colour many such crystals, are missing.", "The onsets share the error of HSE06's gap. In our tests on 44 magnetic insulators of 3d metals, HSE06 missed the measured gap, mostly an edge of absorption, by 0.7 eV on average, and was usually too wide.", "Coordinates of k are in the reciprocal axes of the conventional cell.", "The remaining notes are on the crystal's structure and ground state.", "In our tests on oxides, the gap in r²SCAN with a U missed measured ones by 0.5 eV on average, and was about as often too wide as too narrow.", "r²SCAN+U can choose the wrong magnetic order, or give one to a crystal that really has none."], "structure": {"cell": {"a": 5.02, "b": 4.498, "c": 5.529, "beta": 91.33}, "sites": [["Cr", "4e", 0.2259, 0.0157, 0.3535], ["O", "4e", 0.0826, 0.2238, 0.6172], ["F", "4e", 0.4199, 0.7439, 0.1125]], "relaxed_in": "r²SCAN+U (U = 1 eV on Cr)", "starting_structure": "a calculated one from the Materials Project"}, "values": {"refractive_index_at_long_wavelengths": 1.95, "electronic_permittivity": 3.81, "refractive_index_at_589_nm": 2.0, "refractive_index_at_589_nm_by_polarisation": {"along b": 1.98, "at 28° from a": 1.99, "at 27° from c": 2.02}, "birefringence_at_long_wavelengths": 0.039, "birefringence_at_589_nm": 0.039, "abbe_number": 28, "onset_of_direct_absorption_at_1_per_μm_eV": 4.08, "onset_above_band_gap_eV": 0.05, "onset_of_direct_absorption_at_10_per_μm_eV": 4.66, "direct_absorption_at_589_nm_per_μm": 0, "efficiency_of_an_ideal_solar_cell_0.5_μm_thick_by_direct_absorption_percent": 0.0}, "ground_state": {"method": "r²SCAN+U", "program": "dft", "energy_above_hull_meV_per_atom": 69, "magnetic_order": "antiferromagnetic"}, "notes_on_the_results": {"notes": ["Every transition is moved up by 1.58 eV, which makes the least direct gap 4.07 eV, as in HSE06. The band gap in HSE06 is 4.03 eV, and without phonons nothing is absorbed between the two.", "The transition across r²SCAN+U's least direct gap, at a point near k = (0.36, 0, −0.19), is weak: its Kane energy 2|p|²/m is 0.05 eV, as a mean over polarisations. No transition at that point up to 3.0 eV higher has a mean Kane energy of 1 eV.", "The polarisations' onsets lie close together: their spread, from where one reaches 1 per μm to where all do, is 0.05 eV.", "Up to 11 eV, the mean ε₂, smoothed by 0.1 eV, has peaks of 3.1 at 5.7 eV, 3.1 at 6.7 eV and 6.2 at 8.1 eV.", "The remaining notes are on the crystal's structure and ground state.", "Another structure of this formula, one from the Materials Project in space group Pmmn, lies 34 meV per atom below the crystal."]}, "run_times": {"this_property": ["HSE06 single point with band energies (12 atoms, 54 k-points, bands at 10 k-points, spin-polarised): 25 s on 16 vCPUs (AMD EPYC).", "r²SCAN+U single point with independent-particle optics (12 atoms, 320 k-points, 80-point k-mesh for the optics, 105 bands, k·p interpolation between the k-points, spin-polarised): 47 s on 16 vCPUs (AMD EPYC).", "r²SCAN+U single point with independent-particle optics (12 atoms, 320 k-points, 1 k-point for the optics, 37 empty bands, spin-polarised): 62 s on 16 vCPUs (AMD EPYC).", "Together these used 36 vCPU-minutes."]}}